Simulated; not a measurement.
{"formula": "CaY2ScCo", "space_group": "P4/mmm", "property": "Bader charges", "method": {"name": "r²SCAN, with Bader's analysis of an all-electron density by linearised augmented plane waves (LAPW), on the structure that was relaxed by PAW", "program": "The DFT code, after a first analysis in the DFT code", "known_error": "LAPW is used since a first analysis by PAW showed a very flat density between the atoms. There a small change of the density can create, remove or multiply the electrons outside the atoms, and the DFT code warns that even a small error or strain can change an atom's charge by over 1 e. We give no figure for LAPW's own error, and these values are for one functional, one volume and one k-mesh, and for its default basis. A larger basis can still change or remove a faint maximum."}, "notes": ["Sites are numbered by element in the order of the structure's list, and are given only where an element's atoms differ by 0.05 e or more.", "A range is over the atoms of one site, which the magnetic order or its distortion makes unlike.", "A Bader charge is not an oxidation state: in a salt it's usually smaller, and in an alloy it also counts how the atoms share the space.", "Our own script averages the atoms' charges, and gives any maximum of the density on a bond between two like atoms of a non-metal or metalloid to those atoms.", "Electrons between the atoms, as in an electride, count as an atom's unless the density has a maximum there.", "The remaining notes are on the crystal's structure and ground state.", "r²SCAN puts the magnetic metals Cr, Fe and Co too low in energy beside many of their compounds, so one that has been made can seem unstable, most of all where that element is among its competing phases.", "r²SCAN can give a metal moments that are too large, or that the real one lacks, and can choose the wrong order."], "structure": {"cell": {"a": 5.389, "c": 4.925}, "sites": [["Ca", "1a", 0, 0, 0], ["Y", "2e", 0, 0.5, 0.5], ["Sc", "1c", 0.5, 0.5, 0], ["Co", "1d", 0.5, 0.5, 0.5]], "relaxed_in": "r²SCAN", "starting_structure": "a calculated one from the Alexandria database"}, "values": {"mean_charges_e": {"Ca": 1.06, "Y": 0.83, "Sc": 0.75, "Co": -3.48}, "charges_of_unlike_sites_e": {"Y": {"from": 0.81, "to": 0.86}}, "mean_basin_volumes_Å3": {"Ca": 19.6, "Y": 27.6, "Sc": 22.9, "Co": 45.3}}, "ground_state": {"method": "r²SCAN", "program": "dft", "energy_above_hull_meV_per_atom": 147, "magnetic_order": "antiferromagnetic"}, "notes_on_the_results": {"notes": ["LAPW finds no maxima of the density that belong to no atom, but a small change of the density could create some.", "A run by PAW on the same build, with a cutoff of 700 eV, has no electrons outside the atoms, and the same charges within 0.01 e.", "The LAPW run was spin-polarised, and its cell of 10 atoms ended with an absolute magnetisation of 3.56 μB, for the first analysis's 3.35."]}, "run_times": {"this_property": ["r²SCAN single point with Bader charges, 2 runs (10 atoms, 320 k-points, spin-polarised): 55 to 63 s each on 16 vCPUs.", "r²SCAN all-electron LAPW single point with Bader charges (10 atoms, 320 k-points, spin-polarised): 7.8 min on 16 vCPUs (Intel Xeon).", "r²SCAN single point with Bader charges (10 atoms, 320 k-points, spin-polarised, 700 eV cutoff): 2.7 min on 4 vCPUs (Intel Xeon).", "Together these used 2.8 vCPU-hours."]}}